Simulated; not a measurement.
{"formula": "CuInSe2", "space_group": "I-42d", "property": "point defect", "of": {"defect": "In on Se's site"}, "method": {"name": "r²SCAN supercell at one k-point, searched from several starting structures in PBEsol, corrected for its size, and set against HSE06's band edges, with the energies of the states that are stable or nearly so from a larger supercell of 128 atoms", "program": "VASP 6.6.1, with our DFT code for the band edges and the permittivity, and pydefect 0.10.1 for the correction", "known_error": "This sort of defect wasn't checked systematically, but donors' levels deeper than 0.1 eV were 0.4 eV from measured ones on average, and anion vacancies' 0.6 eV; formation energies were 0.5 eV off for Schottky and Frenkel pairs, nearly all in halides, and a like calculation of neutral oxygen vacancies was 0.8 eV off; those tests had no larger supercell and no host whose gap r²SCAN closes."}, "notes": ["Charges from +3 to −3 were calculated, in a supercell of 48 atoms whose images lie 10.9 Å apart. There, at one mean-value k-point, away from Γ, VASP relaxed 38 defect structures with PBEsol, and then, with r²SCAN, the best at each charge that the defect held. A relaxation stops, often at its first step in the second functional, once it is predicted to gain under 4 meV more in the first or 8 meV in the second, and that gain is counted. One that runs out of steps may have up to 50 meV left. The size correction (after Kumagai and Oba) uses a static permittivity of 14.3 to 14.7 by axis, from our DFT code's perturbation theory with r²SCAN. That functional gives this crystal next to no gap, so the permittivity is a rough one, from a coarse k-mesh that avoids the points of high symmetry.", "The remaining notes are on the crystal's structure and ground state.", "r²SCAN puts Cu's and Ag's filled d levels too high, so such a compound's gap is typically 0.6 to 1.1 eV too narrow, and can close."], "caution": "Some of these results are doubtful; see the notes after them.", "structure": {"cell": {"a": 5.803, "c": 11.67}, "sites": [["Cu", "4a", 0, 0, 0], ["In", "4b", 0, 0, 0.5], ["Se", "8d", 0.2205, 0.25, 0.125]], "relaxed_in": "r²SCAN", "starting_structure": "a measured one from the Crystallography Open Database"}, "values": {"host_band_gap_eV": 0.76, "stable_charges": [1, 0], "transition_levels": [{"charges": "+1/0", "above_valence_band_eV": 0.75, "below_conduction_band_eV": 0.01, "kind": "shallow donor"}], "formation_energy_with_fermi_level_at_valence_band_top_eV": {"+1": 1.38, "0": 2.13}, "formation_energy_with_fermi_level_in_mid_gap_eV": 1.76, "growth_for_these_energies": {"favours_the_defect": "most", "chemical_potentials_from_elements_at_0_K_eV": {"In": -0.49, "Se": -0.87}, "in_equilibrium_with": ["elemental Cu", "solid InSe from the Materials Project"]}, "opposite_growth": {"chemical_potentials_from_elements_at_0_K_eV": {"In": -1.78, "Se": 0.0}, "in_equilibrium_with": ["elemental Se", "solid Cu₂InSe₃ from OQMD"], "adds_to_formation_energy_eV": 2.16}}, "ground_state": {"method": "r²SCAN", "program": "our DFT code", "energy_above_hull_meV_per_atom": 0, "magnetic_order": "none"}, "notes_on_the_results": {"notes": ["Aligned by the mean electrostatic potential, HSE06's valence-band top lies 0.56 eV below r²SCAN's, and its conduction-band bottom 0.15 eV above r²SCAN's, whose gap is 0.04 eV with the supercell's settings. Since its bands meet or nearly do, r²SCAN's edges needn't be the same states as HSE06's, so whatever rests on them is rough. Unless it is said below, a deep level stays put while those edges move, so its depth changes by that edge's shift.", "With r²SCAN, VASP also relaxed the states that are stable or nearly so in a larger supercell, of 128 atoms whose images lie 16.4 Å apart, and corrected them likewise. That changed their energies by +0.05 eV at +1 and −0.03 eV at 0. The results include those changes, while the structures and any other state's energy are the first cell's. Counting from the valence-band top, the first cell alone gave (+1/0) shallow, under 0.01 eV from the conduction-band bottom by a hydrogen-like model.", "The level (+1/0) is shallow: no deeper state of its electron was found by a search that began in PBEsol, and a hydrogen-like model with a calculated band mass of 0.067 free-electron masses binds it by under 0.01 eV.", "At a charge of +1, it has 2 Cu at 2.71 Å and 2 In at 2.82 Å, where Se had 2 Cu at 2.42 Å and 2 In at 2.62 Å, and lies 0.3 Å off the site.", "These numbers aren't settled, and are only for information. With the Fermi level at the valence-band top, the formation energy came out at 2.31 eV at a charge of +2.", "With the Fermi level at the valence-band top, the formation energy is 3.60 eV at a charge of +3, 3.28 eV at −1, 5.26 eV at −2 and 7.48 eV at −3. By these runs those charges are never stable, and in a larger cell the defect may not keep them.", "With so narrow a gap in r²SCAN the bands are far from parabolic, so the band mass is rough, and so is a shallow level's depth. Only the nearest neighbours are listed, so longer bonds may be left out."]}, "run_times": {"this_property": ["Our DFT code, r²SCAN single point (8 atoms, 75 k-points): 8 s on 4 vCPUs (AMD EPYC).", "Our DFT code, HSE06 single point with band energies, 2 runs (8 atoms, 75 k-points): 48 s (bands at 1 k-point) and 62 s (bands at 3 k-points) on 16 vCPUs (AMD EPYC).", "Our DFT code, HSE06 single point (8 atoms, 75 k-points): 34 s on 16 vCPUs (AMD EPYC).", "Our DFT code, r²SCAN single point with band energies (8 atoms, 5×5×5 k-mesh, bands at 4 k-points): 9 s on 4 vCPUs (AMD EPYC).", "Our DFT code, r²SCAN DFPT permittivity and Born charges with their ground state (8 atoms, 75 k-points): 13 min on 4 vCPUs (AMD EPYC).", "Our DFT code, r²SCAN DFPT Γ-point phonons with their ground state (8 atoms, 75 k-points): 11 min on 16 vCPUs (AMD EPYC).", "pydefect, finite-size charge corrections, 42 runs: 2 to 4 s each on 4 vCPUs, summing to 98 s.", "Its runs, timed or not, include those on the perfect crystal, and any on an element, but not those behind its hull of competing phases."]}}